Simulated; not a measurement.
{"formula": "Ca2PdGe3", "space_group": "P6/mmm", "property": "Seebeck coefficient against doping and temperature", "of": {"carriers": "electrons"}, "method": {"name": "Boltzmann equation at a constant relaxation time, on HSE06's bands with spin–orbit coupling, as our own script fitted them to its levels and r²SCAN's", "program": "The DFT code and BoltzTraP2 26.3.1", "known_error": "In our tests on five undoped semimetals at 300 K, it had the wrong sign in two, and missed the measured coefficients by 8 to 79 μV/K, while it gave another, Fe₂VAl, a false gap of about 1 eV. In later tests with the DFT code on ScAs and WSi₂, whose bands overlap by over 1 eV, it had the right signs, and missed their small coefficients by up to 7 μV/K. Our only test on a doped crystal whose bands overlap by over 0.1 eV in r²SCAN was Cu₃SbSe₄, which is really a semiconductor, and there it missed measured coefficients by up to 370 μV/K."}, "notes": ["Each mass is that of one parabolic band with as many electrons and the same conductivity or Seebeck coefficient. Those are of the electrons alone, and count the undoped crystal's own among them. The Seebeck mass is null where no such band was found.", "The values without an axis are for grains of all orientations side by side.", "While one sign of carrier conducts, the coefficient depends on how the relaxation time changes with energy, and not on its length. The second set of values has scattering in proportion to the density of states, which in doped crystals missed measurements by more, nearly always falling short, and sometimes had the wrong sign. Among undoped semimetals it had the measured sign in CoSi, NbP, NbAs, TaAs and ScAs, but on r²SCAN's bands not in Fe₂VAl.", "Doping only moves the Fermi level in the static crystal's bands, which is crude at 10²¹ per cm³. Phonon drag and polarons are left out, and whether the crystal can be so doped or so heated isn't calculated."], "caution": "Some of these results are doubtful; see the notes after them.", "values": {"seebeck_coefficient_microvolt_per_K": null}, "structure": {"cell": {"a": 8.489, "c": 4.2}, "sites": [["Ca", "1a", 0, 0, 0], ["Ca", "3f", 0.5, 0, 0], ["Pd", "2d", "1/3", "2/3", 0.5], ["Ge", "6m", 0.1665, 0.333, 0.5]], "relaxed_in": "r²SCAN", "starting_structure": "a calculated one from the Open Quantum Materials Database"}, "ground_state": {"method": "r²SCAN", "program": "dft", "energy_above_hull_meV_per_atom": 0, "magnetic_order": "none"}, "notes_on_the_results": {"notes": ["The fit to HSE06's levels misses by more than our check allows. The interpolation misses further points by about 16 meV and puts a band edge 81 meV beyond every calculated level, which is more than our check allows. So the figures are only a guide, and aren't counted as this crystal's values.", "The bands are r²SCAN's, corrected by a fit to HSE06's own levels at 60 k-points. Near the edges the fit misses a point that is left out of it by about 70 meV, on average.", "The bands have an overlap of 2.45 eV, against an overlap of 1.96 eV in r²SCAN with spin–orbit coupling. A narrow gap or an overlap can change much with the method, and these results with it. HSE06 was made self-consistent on a thin k-mesh, which can widen a narrow gap by about 0.05 eV.", "Within 0.3 eV of their bottom, the conduction bands have minima at H (2 valleys). Valleys with a barrier of under 15 meV between them count as one.", "BoltzTraP2 interpolated the bands from 659 k-points that symmetry leaves distinct, and misses further points in and around the overlap by about 16 meV.", "If the real crystal has a gap, even HSE06 may leave it too narrow or closed, since the structure was relaxed without one, which can move the bonds that set it.", "The undoped crystal's own electrons and holes change the coefficient by 10 μV/K or more up to 10²¹ per cm³ at 300 K, up to 10²¹ at 600 K and up to 10²¹ at 900 K, and the second set's often at heavier doping and lower temperature too. Those values, of which some even have their sign reversed, hang on the overlap, and on giving electrons and holes the same relaxation time.", "The undoped values hang on the overlap, and the coefficient above all on the assumption that electrons and holes have the same relaxation time. At 300, 600 and 900 K the two sets disagree even in its sign, so the bands alone don't settle it.", "The highest power factor is sought among the dopings of 10¹⁷ to 10²¹ per cm³ that give the coefficient the carriers' own sign, and leave the Fermi level within 0.5 eV of the overlap. At 600 and 900 K it is still rising at one of those limits. At 300, 600 and 900 K its coefficient is under 100 μV/K in size, so the carriers' own conduction of heat would leave a poor thermoelectric."]}, "run_times": {"this_property": ["r²SCAN+SOC single point with band energies, 13 runs (12 atoms, 250 k-points): from 23 s (bands at 6 k-points) to 63 s (bands at 87 k-points) on 16 vCPUs (AMD EPYC), summing to 9.8 min.", "Gaussian-process model of a hybrid's correction to the bands, 5 runs: 1 to 2 s each on 4 vCPUs (Intel Xeon), summing to 6 s.", "HSE06+SOC single point with band energies, 5 runs (12 atoms, 16 k-points, light settings): from 8.5 min (bands at 9 k-points) to 11 min (bands at 12 k-points) on 16 vCPUs (AMD EPYC), summing to 50 min.", "BoltzTraP2, band interpolation and Boltzmann transport (12 atoms, 16 bands, 659 irreducible k-points): 20 s on 4 vCPUs (Intel Xeon).", "BoltzTraP2, band interpolation and search for valleys (12 atoms, 16 bands, 659 irreducible k-points): 13 s on 4 vCPUs (Intel Xeon).", "Together these used 16 vCPU-hours."]}}